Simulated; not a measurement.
{"formula": "Ba8PN3I4", "space_group": "R-3m", "property": "Bader charges", "method": {"name": "r²SCAN+rVV10, with Bader's analysis of the density", "program": "our DFT code", "known_error": "In our tests on over 100 crystals, our DFT code's and VASP's mean charges of an element differed by 0.01 e in the median, and by about 0.3 e at most, in perchlorates, where our DFT code's match a calculation with all the electrons."}, "notes": ["A Bader charge is not an oxidation state: in a salt it's usually smaller, and in an alloy it also counts how the atoms share the space.", "Our own script averages the atoms' charges, and gives any maximum of the density on a bond between two like atoms of a non-metal or metalloid to those atoms.", "The values leave out spin–orbit coupling.", "The remaining notes are on the crystal's structure and ground state.", "The gap in r²SCAN+rVV10 is typically 20 to 30% too narrow, by our tests."], "structure": {"cell": {"a": 8.631, "c": 24.89}, "sites": [["Ba", "6c", 0, 0, 0.2737], ["Ba", "18h", 0.1545, 0.8455, 0.6067], ["P", "3a", 0, 0, 0], ["N", "9e", 0.5, 0, 0], ["I", "3b", 0, 0, 0.5], ["I", "9d", 0.5, 0, 0.5]], "relaxed_in": "r²SCAN+rVV10", "starting_structure": "a calculated one from the Alexandria database"}, "values": {"mean_charges_e": {"Ba": 1.33, "P": -1.81, "N": -1.88, "I": -0.8}, "mean_basin_volumes_Å3": {"Ba": 28.7, "P": 38.3, "N": 23.9, "I": 48.9}}, "ground_state": {"method": "r²SCAN+rVV10", "program": "our DFT code", "energy_above_hull_meV_per_atom": 38, "magnetic_order": "none"}, "run_times": {"this_property": ["Our DFT code, r²SCAN+rVV10 single point with Bader charges (16 atoms, 108 k-points): 19 s on 16 vCPUs (Intel Xeon)."]}}